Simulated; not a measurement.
{"formula": "C5H5O2N3", "space_group": "P2_1/m", "property": "Bader charges", "method": {"name": "r²SCAN+rVV10, with Bader's analysis of the density", "program": "our DFT code", "known_error": "In our tests on over 100 crystals, our DFT code's and VASP's mean charges of an element differed by 0.01 e in the median, and by about 0.3 e at most, in perchlorates, where our DFT code's match a calculation with all the electrons."}, "notes": ["Sites are numbered by element in the order of the structure's list, and are given only where an element's atoms differ by 0.05 e or more.", "A Bader charge is not an oxidation state: in a salt it's usually smaller, and in an alloy it also counts how the atoms share the space.", "Our own script averages the atoms' charges, and gives any maximum of the density on a bond between two like atoms of a non-metal or metalloid to those atoms.", "The remaining notes are on the crystal's structure and ground state.", "In a crystal of molecules, the gap in r²SCAN+rVV10 was typically 35 to 45% narrower than by G₀W₀ in our tests."], "values": {"mean_charges_e": {"C": 0.93, "H": 0.13, "O": -1.23, "N": -0.95}, "charges_of_unlike_sites_e": {"C1": 0.3, "C2": 0.26, "C3": 1.92, "H1": 0.08, "H2": 0.1, "H3": 0.18, "N1": -1.28, "N2": -0.78}, "mean_basin_volumes_Å3": {"C": 8.2, "H": 5.5, "O": 17.9, "N": 11.0}}, "structure": {"cell": {"a": 3.627, "b": 9.463, "c": 8.091, "beta": 99.11}, "sites": [["C", "2e", 0.2022, 0.25, 0.0303], ["C", "4f", 0.2667, 0.1794, 0.4653], ["C", "4f", 0.3484, 0.129, 0.773], ["H", "2e", 0.4492, 0.25, 0.1263], ["H", "4f", 0.0404, 0.1548, 0.0431], ["H", "4f", 0.1827, 0.092, 0.3825], ["O", "4f", 0.2788, 0.0089, 0.8079], ["N", "2e", 0.3105, 0.25, 0.865], ["N", "4f", 0.4956, 0.173, 0.6303]], "relaxed_in": "r²SCAN+rVV10", "starting_structure": "a measured one from the Crystallography Open Database"}, "ground_state": {"method": "r²SCAN+rVV10", "program": "our DFT code", "energy_above_hull_meV_per_atom": 375, "magnetic_order": "none"}, "notes_on_the_results": {"notes": ["The remaining notes are on the crystal's structure and ground state.", "Its volume ends 6% smaller than in the measured structure from which it began. The calculation leaves out thermal and zero-point expansion.", "Another structure of this formula, a measured one (COD 2004980) in space group P2_1/c, made of separate C₅H₅O₂N₃ molecules whose atoms are bonded differently, lies 196 meV per atom below the crystal."]}, "run_times": {"this_property": ["Our DFT code, r²SCAN+rVV10 single point with Bader charges (30 atoms, 144 k-points): 16 s on 16 vCPUs (AMD EPYC)."]}}